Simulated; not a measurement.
{"formula": "ScNi2IrB", "space_group": "P4/mmm", "property": "Bader charges", "method": {"name": "r²SCAN, with Bader's analysis of the density", "program": "our DFT code", "known_error": "In our tests on over 100 crystals, our DFT code's and VASP's mean charges of an element differed by 0.01 e in the median, and by about 0.3 e at most, in perchlorates, where our DFT code's match a calculation with all the electrons."}, "notes": ["A Bader charge is not an oxidation state: in a salt it's usually smaller, and in an alloy it also counts how the atoms share the space.", "Our own script averages the atoms' charges, and gives any maximum of the density on a bond between two like atoms of a non-metal or metalloid to those atoms.", "Electrons between the atoms, as in an electride, count as an atom's unless the density has a maximum there.", "The values leave out spin–orbit coupling."], "caution": "The crystal's structure or ground state is in some doubt; see the notes after the results.", "structure": {"cell": {"a": 3.929, "c": 4.06}, "sites": [["Sc", "1a", 0, 0, 0], ["Ni", "2e", 0, 0.5, 0.5], ["Ir", "1c", 0.5, 0.5, 0], ["B", "1d", 0.5, 0.5, 0.5]], "relaxed_in": "r²SCAN", "starting_structure": "a calculated one from the Alexandria database"}, "values": {"mean_charges_e": {"Sc": 1.69, "Ni": -0.17, "Ir": -1.1, "B": -0.25}, "mean_basin_volumes_Å3": {"Sc": 10.0, "Ni": 12.9, "Ir": 20.2, "B": 6.8}}, "ground_state": {"method": "r²SCAN", "program": "our DFT code", "energy_above_hull_meV_per_atom": 99, "magnetic_order": "antiferromagnetic"}, "notes_on_the_results": {"notes": ["The remaining notes are on the crystal's structure and ground state.", "Only some starts reach its moments, and DFT often gives such a metal moments that the real one lacks, so this one's may not be real."]}, "run_times": {"this_property": ["Our DFT code, r²SCAN single point with Bader charges (5 atoms, 1,372 k-points, spin-polarised): 81 s on 4 vCPUs (AMD EPYC)."]}}